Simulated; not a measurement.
{"formula": "TaRuGa", "space_group": "P-62m", "property": "plasma frequency and Fermi velocity", "method": {"name": "r²SCAN", "program": "The DFT code and BoltzTraP2 26.3.1", "known_error": "In our tests on 28 metals, its plasma frequencies missed the measured ones by 13% in the median and were mostly too high, most of all in the magnets Fe and FeSn, at 1.7 and 2.6 times the measured."}, "notes": ["BoltzTraP2 interpolated the bands from 132 irreducible k-points. The sums over the Fermi surface are at 300 K, without spin–orbit coupling. The plasma frequency is Drude's, unscreened. All electrons are taken to have one mean free path λ, which isn't calculated. Correlations that make electrons heavier are left out."], "values": {"plasma_frequency_eV": 1.97, "rms_fermi_velocity_1e5_m_per_s": 3.03, "resistivity_times_mean_free_path_1e-16_ohm_m2": 43.9, "lowest_plasma_frequency_eV": 1.71, "highest_plasma_frequency_eV": 2.09, "resistivity_times_mean_free_path_along_best_axis_1e-16_ohm_m2": 40.5, "resistivity_times_mean_free_path_along_worst_axis_1e-16_ohm_m2": 52.8}, "structure": {"cell": {"a": 7.236, "c": 3.055}, "sites": [["Ta", "3f", 0.3766, 0, 0], ["Ru", "1a", 0, 0, 0], ["Ru", "2d", "1/3", "2/3", 0.5], ["Ga", "3g", 0.7141, 0, 0.5]], "relaxed_in": "r²SCAN", "starting_structure": "a calculated one from the Alexandria database"}, "ground_state": {"method": "r²SCAN", "program": "dft", "energy_above_hull_meV_per_atom": 119, "magnetic_order": "none"}, "notes_on_the_results": {"notes": ["The plasma frequency is 2.09 eV in the ab plane and 1.71 along c, with a root mean square of 1.97. On their own k-mesh, these sums have 0.25 states per eV and atom at the Fermi level.", "The resistivity times λ is 40.5 × 10⁻¹⁶ Ω m² in the ab plane and 52.8 along c, with a harmonic mean of 43.9."]}, "run_times": {"this_property": ["r²SCAN single point with band energies, 2 runs (9 atoms, 468 k-points): 28 s (bands at 64 k-points) and 28 s (bands at 132 k-points) on 4 vCPUs (Intel Xeon).", "r²SCAN single point with band energies (9 atoms, 468 k-points, bands at 320 k-points): 25 s on 16 vCPUs (Intel Xeon).", "BoltzTraP2, band interpolation and Boltzmann transport, 2 runs (9 atoms, 6 bands): 2 s (64 irreducible k-points) and 2 s (132 irreducible k-points) on 4 vCPUs (AMD EPYC).", "Together these used 11 vCPU-minutes."]}}